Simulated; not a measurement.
{"formula": "ZnIn2SeS3", "space_group": "P1", "property": "electric field gradients and quadrupole couplings", "method": {"name": "r²SCAN+rVV10", "program": "dft", "known_error": "In our tests on 74 crystals, 83 quadrupole couplings of various elements lay typically 10% from the measured ones, and within 25% four times in five, though small ones can be far off."}, "notes": ["The gradients are for atoms at rest. Vzz is the tensor's principal value of largest size. A coupling is the size of eQVzz/h, for the isotope's tabulated quadrupole moment Q (Stone, IAEA, INDC(NDS)-0833, 2021). A site's number counts its element's sites in the structure's order.", "Spin–orbit coupling is left out, which can move the gradients at and beside In. In our tests it moved some heavy elements' by next to nothing, and Bi's in Bi₂Se₃ by over half.", "The remaining notes are on the crystal's structure and ground state.", "The gap in r²SCAN+rVV10 is typically 20 to 30% too narrow, by our tests."], "structure": {"cell": {"a": 5.517, "b": 5.527, "c": 6.79, "alpha": 113.39, "beta": 113.33, "gamma": 90.5}, "sites": [["Zn", "1a", 0, 0, 0], ["In", "1a", 0.5049, 0.492, 0.9967], ["In", "1a", 0.7464, 0.2371, 0.4915], ["Se", "1a", 0.1351, 0.6498, 0.7246], ["S", "1a", 0.3532, 0.3751, 0.2514], ["S", "1a", 0.6205, 0.0905, 0.744], ["S", "1a", 0.9047, 0.8644, 0.2512]], "relaxed_in": "r²SCAN+rVV10", "starting_structure": "a calculated one from the Open Quantum Materials Database"}, "values": {"sites": {"Zn": {"Vzz_1e21_V_per_m2": 0.87, "asymmetry": 0.28, "isotope": "67Zn", "quadrupole_coupling_size_MHz": 2.58, "highest_NQR_line_MHz": 0.763}, "In1": {"Vzz_1e21_V_per_m2": -1.06, "asymmetry": 0.64, "Vzz_axis": "at 47° to its shortest bond (to S)", "isotope": "115In", "quadrupole_coupling_size_MHz": 19.8, "highest_NQR_line_MHz": 3.19}, "In2": {"Vzz_1e21_V_per_m2": -0.79, "asymmetry": 0.62, "Vzz_axis": "along c", "isotope": "115In", "quadrupole_coupling_size_MHz": 14.8, "highest_NQR_line_MHz": 2.38}, "Se": {"Vzz_1e21_V_per_m2": -17.2, "asymmetry": 0.36}, "S1": {"Vzz_1e21_V_per_m2": -8.9, "asymmetry": 0.36, "isotope": "33S", "quadrupole_coupling_size_MHz": 14.9, "highest_NQR_line_MHz": 7.62}, "S2": {"Vzz_1e21_V_per_m2": -8.77, "asymmetry": 0.39, "isotope": "33S", "quadrupole_coupling_size_MHz": 14.7, "highest_NQR_line_MHz": 7.54}, "S3": {"Vzz_1e21_V_per_m2": -8.68, "asymmetry": 0.32, "isotope": "33S", "quadrupole_coupling_size_MHz": 14.6, "highest_NQR_line_MHz": 7.41}}}, "ground_state": {"method": "r²SCAN+rVV10", "program": "dft", "energy_above_hull_meV_per_atom": 25, "magnetic_order": "none"}, "notes_on_the_results": {"notes": ["By Löwdin's projections, In1's p orbital along the axis of Vzz holds 0.53 electrons, and the two across it 0.51 each on average; In2's p orbital along the axis of Vzz holds 0.52 electrons, and the two across it 0.52 each on average. These counts move charge from anions to cations, so they compare only between sites with like neighbours, and to about 0.03 electron. In our tests an imbalance of under 0.2 electron followed the gradient poorly."]}, "run_times": {"this_property": ["r²SCAN+rVV10 single point with electric field gradients (7 atoms, 294 k-points): 15 s on 16 vCPUs (AMD EPYC).", "r²SCAN+rVV10 single point (7 atoms, 294 k-points): 14 s on 16 vCPUs (AMD EPYC).", "Together these used 7.7 vCPU-minutes."]}}